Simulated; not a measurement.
{"formula": "Y3Co4", "space_group": "Immm", "property": "relaxed structure and formation energy", "method": {"name": "r²SCAN", "program": "dft", "known_error": "On magnetic metals in our tests, it missed measured formation enthalpies by 0.08 eV per atom and volumes by 2% on average. Its competing phases and elements may have used any of our builds. Put on one zero, their energies agreed within 0.13 meV per atom in nine of ten, but about one magnetic run in fifty ended in another state."}, "notes": ["A learned potential took the relaxation's first steps, and DFT finished it. No distortion of lower symmetry was looked for, except any that an order of spins or orbitals brings, so the crystal may be unstable against one.", "The hull is built from a list of measured and predicted phases of these elements, in the same method. Most of those were relaxed by a learned potential and then loosely by DFT, which in a few left the potential's cell as it was.", "In our tests the cohesive energies of 22 transition metals missed by 0.4 eV per atom on average, and a compound carries its elements' errors in proportion.", "A label such as Y1 counts that element's sites, in the structure's order.", "The formation energy is relative to hcp Y (ferromagnetic in r²SCAN, unlike the real metal; the moments lower that metal by about 40 meV per Y atom) and ferromagnetic fcc Co (lower in r²SCAN than its usual form).", "Our list of phases has no other structure of this formula, so none was compared.", "r²SCAN puts the magnetic metals Cr, Fe and Co too low in energy beside many of their compounds, so one that has been made can seem unstable, most of all where that element is among its competing phases. In our tests, the formation energies of CoSb, Co₂P, Zr₂Co, HfCo₂, FeGe, FeSi and Cr₃Si lay about 0.1 to 0.2 eV per atom above measured ones, but those of Pt's alloys with Cr or Fe (CrPt₃, FePt, FePt₃ and Fe₃Pt) lay about as far below.", "r²SCAN can give a metal moments that are too large, or that the real one lacks, and can choose the wrong order."], "caution": "Some of these results are doubtful; see the notes after them.", "values": {"formation_energy_eV_per_atom": -0.102, "energy_above_hull_meV_per_atom": 22, "cohesive_energy_eV_per_atom": 4.57, "band_gap_eV": 0.0, "states_at_fermi_level_per_eV_per_atom": 0.23, "unenhanced_sommerfeld_coefficient_mJ_per_K2_per_mol_of_atoms": 0.55, "density_g_per_cm3": 6.16, "volume_Å3_per_atom": 19.34, "magnetic_order": "antiferromagnetic", "kind_of_order_is_decided_in_this_method": true, "net_moment_μB_per_formula_unit": 0.0, "dimensions_of_bonding": 3, "is_polar": false, "nearest_neighbours_Å": {"Co–Co": 2.24, "Y–Co": 2.87}, "neighbours": {"Y1": "12 Co (4 at 3.03 and 8 at 3.05 Å) and 4 Y at 3.70 Å", "Y2": "7 Co (2 at 2.87, 4 at 2.98 and 1 at 3.06 Å) and 6 Y (4 at 3.55 and 2 at 3.70 Å)", "Co1": "3 Co (2 at 2.24 and 1 at 2.26 Å) and 6 Y (2 at 2.87 and 4 at 3.05 Å)", "Co2": "2 Co at 2.24 Å (122° apart) and 7 Y (4 at 2.98, 2 at 3.03 and 1 at 3.06 Å)"}, "lowest_mixture_of_other_formulas": [{"formula": "YCo", "space_group": "R-3m", "share_of_atoms": 0.686, "formation_energy_eV_per_atom": -0.116, "structure_is_from": "the Materials Project"}, {"formula": "Y3Co8", "space_group": "Im-3m", "share_of_atoms": 0.314, "formation_energy_eV_per_atom": -0.14, "structure_is_by_analogy": true}], "energy_above_that_mixture_meV_per_atom": 22}, "structure": {"cell": {"a": 3.91, "b": 4.113, "c": 16.833}, "sites": [["Y", "2a", 0, 0, 0], ["Y", "4j", 0.5, 0, 0.1864], ["Co", "4i", 0, 0, 0.4327], ["Co", "4j", 0.5, 0, 0.3679]], "relaxed_in": "r²SCAN", "before_relaxation": {"source": "a calculated one from the Alexandria database", "space_group": "Immm", "cell": {"a": 3.882, "b": 4.109, "c": 16.718}, "sites": [["Y", "2a", 0, 0, 0], ["Y", "4j", 0.5, 0, 0.1859], ["Co", "4i", 0, 0, 0.4323], ["Co", "4j", 0.5, 0, 0.3667]]}}, "notes_on_the_results": {"notes": ["The states at the Fermi level are averaged over about 0.1 eV. Its bands overlap so little that this average may be what gives it most of them, so they and the Sommerfeld coefficient are only rough.", "The relaxed crystal is itself among the listed phases, one from Alexandria.", "In its magnetic order, a distortion strains the crystal by up to 0.2% and shifts atoms by up to 0.03 Å, which is averaged out in the structure that is given.", "It has no gap, as the valence and conduction bands overlap, by at least 0.16 eV."]}, "run_times": {"relaxation_and_ground_state": ["The learned potential PET-OMat, first guess at the structure, which DFT may not use (7 atoms): 9 s on 4 vCPUs (AMD EPYC).", "r²SCAN single point, 15 runs: from 10 s (7 atoms, 320 k-points, light settings) to 2.1 min (14 atoms, 200 k-points, spin-polarised, light settings) on 4 vCPUs, summing to 9.7 min.", "r²SCAN single point, 6 runs (14 atoms, 200 k-points, spin-polarised, light settings): 16 to 55 s each on 16 vCPUs (AMD EPYC), summing to 2.5 min.", "r²SCAN relaxation, 2 runs (spin-polarised): 25 s (7 atoms, 320 k-points, 5 steps) and 1.9 min (14 atoms, 160 k-points, 6 steps) on 4 vCPUs.", "r²SCAN relaxation (7 atoms, 675 k-points, spin-polarised, 4 steps): 4 s on one H100 GPU.", "r²SCAN single point, 7 runs (spin-polarised, light settings): from 84 s (7 atoms, 320 k-points) to 4.1 min (14 atoms, 200 k-points) on 4 vCPUs, summing to 17 min.", "r²SCAN single point, 2 runs (14 atoms, 160 k-points, spin-polarised, light settings): 53 to 66 s each on 16 vCPUs (AMD EPYC).", "r²SCAN single point with band energies, 2 runs (14 atoms, 405 k-points, spin-polarised): 27 s (bands at 30 k-points) and 65 s (bands at 239 k-points) on 16 vCPUs (AMD EPYC).", "r²SCAN single point with band energies (14 atoms, 405 k-points, bands at 30 k-points, spin-polarised): 85 s on 4 vCPUs (AMD EPYC 9R45).", "Together these used 3.6 vCPU-hours and 4 s of an H100."]}}